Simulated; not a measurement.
{"formula": "Nb2MnIn", "space_group": "P4/mmm", "property": "relaxed structure and formation energy", "method": {"name": "r²SCAN", "program": "dft", "known_error": "On magnetic metals in our tests, it missed measured formation enthalpies by 0.08 eV per atom and volumes by 2% on average. Its competing phases and elements may have used any of our builds. Put on one zero, their energies agreed within 0.13 meV per atom in nine of ten, but about one magnetic run in fifty ended in another state."}, "notes": ["A learned potential took the relaxation's first steps, and DFT finished it. No distortion of lower symmetry was looked for, except any that an order of spins or orbitals brings, so the crystal may be unstable against one.", "The hull is built from a list of measured and predicted phases of these elements, in the same method. Most of those were relaxed by a learned potential and then loosely by DFT, which in a few left the potential's cell as it was.", "In our tests the cohesive energies of 22 transition metals missed by 0.4 eV per atom on average, and a compound carries its elements' errors in proportion.", "The states at the Fermi level are averaged over about 0.1 eV.", "Our list of phases has no other structure of this formula, so none was compared.", "r²SCAN can give a metal moments that are too large, or that the real one lacks, and can choose the wrong order."], "values": {"formation_energy_eV_per_atom": 0.022, "energy_above_hull_meV_per_atom": 109, "cohesive_energy_eV_per_atom": 4.6, "band_gap_eV": 0.0, "states_at_fermi_level_per_eV_per_atom": 0.52, "unenhanced_sommerfeld_coefficient_mJ_per_K2_per_mol_of_atoms": 1.23, "density_g_per_cm3": 8.19, "volume_Å3_per_atom": 18.02, "magnetic_order": "antiferromagnetic", "kind_of_order_is_decided_in_this_method": true, "net_moment_μB_per_formula_unit": 0.0, "dimensions_of_bonding": 3, "is_polar": false, "nearest_neighbours_Å": {"Nb–Mn": 2.85, "In–In": 2.91}, "neighbours": {"Nb": "4 Mn at 2.85 Å, 4 Nb at 2.91 Å and 4 In at 3.07 Å [cuboctahedron]", "Mn": "8 Nb at 2.85 Å and 4 Mn at 2.91 Å [cuboctahedron]", "In": "4 In at 2.91 Å and 8 Nb at 3.07 Å [cuboctahedron]"}, "lowest_mixture_of_other_formulas": [{"formula": "Nb3In", "space_group": "P4/mmm", "share_of_atoms": 0.5, "formation_energy_eV_per_atom": -0.085, "structure_is_from": "Alexandria"}, {"formula": "Mn2NbIn", "space_group": "Fm-3m", "share_of_atoms": 0.5, "formation_energy_eV_per_atom": -0.091, "structure_is_by_analogy": true}], "energy_above_that_mixture_meV_per_atom": 109}, "structure": {"cell": {"a": 2.914, "c": 8.486}, "sites": [["Nb", "2g", 0, 0, 0.2314], ["Mn", "1c", 0.5, 0.5, 0], ["In", "1d", 0.5, 0.5, 0.5]], "relaxed_in": "r²SCAN", "before_relaxation": {"source": "a calculated one from the Alexandria database", "space_group": "P4/mmm", "cell": {"a": 2.977, "c": 7.827}, "sites": [["Nb", "2g", 0, 0, 0.2012], ["Mn", "1c", 0.5, 0.5, 0], ["In", "1d", 0.5, 0.5, 0.5]]}}, "notes_on_the_results": {"notes": ["The formation energy is relative to bcc Nb, antiferromagnetic δ-Mn (lower in r²SCAN than its usual form) and tetragonal In."]}, "run_times": {"relaxation_and_ground_state": ["The learned potential PET-OMat, first guess at the structure, which DFT may not use (4 atoms): 6 s on 4 vCPUs (AMD EPYC).", "r²SCAN single point, 26 runs: from 7 s (4 atoms, 432 k-points, light settings) to 44 s (8 atoms, 288 k-points, spin-polarised, light settings) on 4 vCPUs (Intel Xeon), summing to 7.9 min.", "r²SCAN single point, 3 runs (spin-polarised): from 15 s (8 atoms, 576 k-points) to 35 s (16 atoms, 180 k-points, light settings) on 16 vCPUs (Intel Xeon), summing to 73 s.", "r²SCAN relaxation, 3 runs (4 atoms, spin-polarised): from 22 s (588 k-points, 5 steps) to 30 s (486 k-points, 8 steps) on 4 vCPUs (Intel Xeon), summing to 75 s.", "r²SCAN relaxation, 4 runs: from 13 s (4 atoms, 2,904 k-points, 6 steps) to 29 s (4 atoms, 2,890 k-points, spin-polarised, 4 steps) on 16 vCPUs (Intel Xeon), summing to 86 s.", "r²SCAN single point with band energies (8 atoms, 576 k-points, bands at 169 k-points, spin-polarised): 9 s on 16 vCPUs (AMD EPYC).", "Together these used 82 vCPU-minutes."]}}